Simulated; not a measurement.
{"formula": "Mg6AuAl2", "space_group": "P-62m", "property": "plasma frequency and Fermi velocity", "method": {"name": "r²SCAN", "program": "The DFT code and BoltzTraP2 26.3.1", "known_error": "In our tests on 28 metals, its plasma frequencies missed the measured ones by 13% in the median and were mostly too high, most of all in the magnets Fe and FeSn, at 1.7 and 2.6 times the measured."}, "notes": ["BoltzTraP2 interpolated the bands from 660 irreducible k-points. The sums over the Fermi surface are at 300 K, without spin–orbit coupling. The plasma frequency is Drude's, unscreened. All electrons are taken to have one mean free path λ, which isn't calculated. Correlations that make electrons heavier are left out."], "values": {"plasma_frequency_eV": 5.31, "rms_fermi_velocity_1e5_m_per_s": 7.45, "resistivity_times_mean_free_path_1e-16_ohm_m2": 14.1, "lowest_plasma_frequency_eV": 4.82, "highest_plasma_frequency_eV": 6.17, "resistivity_times_mean_free_path_along_best_axis_1e-16_ohm_m2": 11.5, "resistivity_times_mean_free_path_along_worst_axis_1e-16_ohm_m2": 15.8}, "structure": {"cell": {"a": 7.943, "c": 3.288}, "sites": [["Mg", "3f", 0.3748, 0, 0], ["Mg", "3g", 0.7249, 0, 0.5], ["Au", "1a", 0, 0, 0], ["Al", "2d", "1/3", "2/3", 0.5]], "relaxed_in": "r²SCAN", "starting_structure": "a calculated one from the Alexandria database"}, "ground_state": {"method": "r²SCAN", "program": "dft", "energy_above_hull_meV_per_atom": 34, "magnetic_order": "none"}, "notes_on_the_results": {"notes": ["The plasma frequency is 4.82 eV in the ab plane and 6.17 along c, with a root mean square of 5.31. On their own k-mesh, these sums have 0.39 states per eV and atom at the Fermi level.", "The resistivity times λ is 15.8 × 10⁻¹⁶ Ω m² in the ab plane and 11.5 along c, with a harmonic mean of 14.1."]}, "run_times": {"this_property": ["r²SCAN single point with band energies (9 atoms, 300 k-points, bands at 56 k-points): 15 s on 4 vCPUs (AMD EPYC).", "r²SCAN single point with band energies, 6 runs (9 atoms, 300 k-points): from 9 s (bands at 132 k-points) to 18 s (bands at 660 k-points) on 16 vCPUs (AMD EPYC), summing to 75 s.", "BoltzTraP2, band interpolation and Boltzmann transport, 4 runs (9 atoms, 7 bands): from 13 s (56 irreducible k-points) to 16 s (660 irreducible k-points) on 4 vCPUs (AMD EPYC), summing to 59 s.", "Together these used 25 vCPU-minutes."]}}